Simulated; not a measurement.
{"formula": "Na2Pb3US6", "space_group": "C2/m", "property": "band gap", "method": {"name": "HSE06, without phonons or spin–orbit coupling", "program": "dft", "known_error": "We have no test on such magnets, and in our tests on four magnetic dioxides of actinides HSE06 missed the measured gap by 0.3 eV on average."}, "notes": ["Whether the gap is direct is judged in the zone of the magnetic cell, which is twice as large as the crystal's primitive cell and folds its bands.", "Spin–orbit coupling, which is left out, splits a partly filled f shell, and may change this gap markedly.", "The remaining notes are on the crystal's structure and ground state.", "A partly filled 5f shell has several states in r²SCAN, and a calculation can end in one that is up to 0.1 eV per atom above the lowest, with another gap and another ranking of the magnetic orders.", "The ground state's moments on uranium are the spins alone, without the orbital moments that spin–orbit coupling brings. The real moments on uranium, and their order, may be quite different, or they may vanish.", "r²SCAN puts the filled 5f levels of uranium too high and the empty ones too low, so the real gap may be much wider than r²SCAN's.", "r²SCAN+rVV10 can choose the wrong magnetic order, or give one to a crystal that really has none."], "structure": {"cell": {"a": 7.101, "b": 12.215, "c": 7.199, "beta": 108.72}, "sites": [["Na", "4g", 0, 0.1663, 0], ["Pb", "2c", 0, 0, 0.5], ["Pb", "4h", 0, 0.3334, 0.5], ["U", "2b", 0, 0.5, 0], ["S", "4i", 0.2683, 0, 0.2475], ["S", "8j", 0.2326, 0.3447, 0.2284]], "relaxed_in": "r²SCAN+rVV10", "starting_structure": "a calculated one from the Alexandria database"}, "values": {"band_gap_eV": 2.37, "gap_type": "indirect", "least_direct_gap_eV": 2.58, "band_gap_with_spin_orbit_eV": null}, "ground_state": {"method": "r²SCAN+rVV10", "program": "dft", "energy_above_hull_meV_per_atom": 12, "band_gap_eV": 1.0, "band_gap_with_spin_orbit_eV": 0.77, "magnetic_order": "antiferromagnetic"}, "notes_on_the_results": {"notes": ["HSE06 with spin–orbit coupling isn't set up here for magnets. The change that the coupling makes in r²SCAN+rVV10 would leave a gap of 2.14 eV, but what it does to this partly filled shell there needn't hold in HSE06.", "The remaining notes are on the crystal's structure and ground state.", "The spins lie 7.1 Å or more apart and hardly couple, so they would be paramagnetic at all but the lowest temperatures."]}, "run_times": {"this_property": ["HSE06 single point with band energies (24 atoms, 12 k-points, bands at 5 k-points, spin-polarised): 30 min on 16 vCPUs (Intel Xeon).", "HSE06 single point with band energies (24 atoms, 12 k-points, bands at 5 k-points, spin-polarised): 38 min on 32 vCPUs (Intel Xeon).", "PBEsol+U single point, 2 runs (24 atoms, 4 k-points, spin-polarised): 19 to 40 s each on 4 vCPUs (Intel Xeon).", "PBEsol+U search for the lowest filling of the orbitals (24 atoms, 4 k-points, spin-polarised, light settings): 8.3 min on 4 vCPUs (Intel Xeon).", "Together these used 29 vCPU-hours."]}}